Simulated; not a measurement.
{"series": "The residual resistivity of amorphous Ti–Si–C with Ti:Si about 3:2", "what_changes": "the share of C", "about": "These values are gathered from the members' own records, and the series may have further members that aren't given here. A pair of members is compared in the methods that have both. The methods disagree on it if two put it in opposite orders, each by more than any stated margin, and it's otherwise too close to tell if one is within that margin. Signs are counted likewise. A percentage is null where the mean size is within the margin. Agreement between methods doesn't show that they're right.", "quantities": [{"quantity": "the residual resistivity, in µΩ·cm", "methods_and_checks": ["The Kubo–Greenwood formula on plane-wave DFT in VASP, with our own extrapolation from an added scattering rate η to none, in three glasses of about 140 atoms that a learned potential quenched, with their atoms at rest after relaxations by a learned potential and then PBEsol. The cells' scatter leaves a value unsure by several per cent or more, in all the methods alike, so close members' order is unsure. We haven't tested the size of the glass's cell, or the speed of its quench. This method missed its lab check on glasses. r²SCAN (or PBEsol, for one with moments) was off by a factor of 1.5 on average, where our limit for passing is 1.35, against the measured resistivities of 14 amorphous alloys of transition metals with Si, Al or N. It was too low for 12 of them, and sevenfold too low for the richest in Si. It also put two of Ti with Si in the wrong order, among three pairs that differ only in composition. All were of two elements, only one had N, and none had Cu, Ru, Rh, Ir, B, C, O or two transition metals."], "members": [{"member": "10.0 at.% C", "note": "Up to 2 of a cell's light atoms ended within 1.6 Å of another, and so are bonded to each other.", "r²SCAN": 209.0, "PBEsol": 203.0, "LDA": 202.0}, {"member": "25.0 at.% C", "note": "Up to 12 of a cell's light atoms ended within 1.6 Å of another, and so are bonded to each other.", "r²SCAN": 206.0, "PBEsol": 200.0, "LDA": 200.0}, {"member": "40.0 at.% C", "note": "In our lab check, glasses with 65% of Si or more came out too low, by up to sevenfold. Up to 41 of a cell's light atoms ended within 1.6 Å of another, and so are bonded to each other. A relaxation stopped early, with forces of up to 0.35 eV/Å and pressures of up to 0.2 GPa.", "r²SCAN": 243.0, "PBEsol": 230.0, "LDA": 230.0}], "agreement": {"margin": 10.0, "all methods": {"on_each_member's_sign": {"agree": 3, "disagree": 0}, "on_each_pair's_order": {"agree": 2, "disagree": 0, "too_close_to_tell": 1}}, "PBEsol against r²SCAN": {"on_each_member's_sign": {"agree": 3, "disagree": 0}, "on_each_pair's_order": {"agree": 2, "disagree": 0, "too_close_to_tell": 1}, "mean_difference": -8.33, "mean_absolute_difference_as_percent_of_the_mean_size": 3.8, "mean_absolute_difference_in_changes_between_members_as_percent_of_their_mean_size": 18.9}, "LDA against r²SCAN": {"on_each_member's_sign": {"agree": 3, "disagree": 0}, "on_each_pair's_order": {"agree": 2, "disagree": 0, "too_close_to_tell": 1}, "mean_difference": -8.67, "mean_absolute_difference_as_percent_of_the_mean_size": 4.0, "mean_absolute_difference_in_changes_between_members_as_percent_of_their_mean_size": 18.9}}}]}